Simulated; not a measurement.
{"formula": "Nb3SBr3Cl4", "space_group": "P3m1", "property": "orbital make-up of the electronic states", "method": {"name": "r²SCAN+rVV10, with Löwdin's projections of the states", "program": "our DFT code", "known_error": "In our tests on 61 crystals, our DFT code and VASP agreed within 0.05 eV on a centre and 1 point on a share nine times in ten, but another choice of orbitals often changes a share by 10 to 60% of itself, and typically moves a centre by 0.1 eV, or by 0.3 for an early metal's d and 0.7 for a metal's p."}, "notes": ["Our DFT code projects the states on free atoms' orbitals, made orthogonal by Löwdin's method, and our own script averages over energy, so counts and shares are approximate.", "A shell's centre is the mean energy of the middle 80% of its filled states, over all its element's atoms, and its marks are the means around their 10% and 90% points. Its count includes its share of the bonds, so a formally empty shell has one too.", "Energies are from the valence-band top, and states are counted down to −17 eV. A shell may have gaps between its marks, so its centre is a mean and needn't be a level. Weight in a distant band can pull a mark far out, and the centre too.", "The shares of the highest filled and the lowest empty state are means over any states that are degenerate with them. Those within 0.3 eV can differ, since a flatter band nearby can outweigh that state.", "The rest of the states lies in shells that aren't named, such as most elements' outer s, or in no orbital, as between the atoms. Most metals' empty p shells aren't projected on, so their neighbours' counts and shares take in part of that weight.", "These states are calculated without spin–orbit coupling, which would split Br 4p."], "caution": "The crystal's structure or ground state is in some doubt; see the notes after the results.", "values": {"filled_shells": {"Nb 4d": {"electrons_per_atom": 3.9, "centre_eV": null, "lower_mark_eV": null, "upper_mark_eV": -0.1}, "S 3p": {"electrons_per_atom": 4.3, "centre_eV": -3.09, "lower_mark_eV": -4.9, "upper_mark_eV": -1.4}, "Br 4p": {"electrons_per_atom": 5.1, "centre_eV": -3.93, "lower_mark_eV": -5.6, "upper_mark_eV": -2.2}, "Cl 3p": {"electrons_per_atom": 5.4, "centre_eV": -3.83, "lower_mark_eV": -5.4, "upper_mark_eV": -2.3}}, "shares_within_0.3_eV_of_the_valence_band_top_percent": {"Nb 4d": 83, "Cl 3p": 8, "S 3p": 4, "Br 4p": 3, "the rest": 2}, "shares_within_0.3_eV_of_the_conduction_band_bottom_percent": {"Nb 4d": 70, "Br 4p": 19, "Cl 3p": 5, "S 3p": 1, "the rest": 4}, "shares_of_the_highest_filled_state_percent": {"Nb 4d": 79, "Cl 3p": 11, "S 3p": 4, "Br 4p": 2, "the rest": 3}, "shares_of_the_lowest_empty_state_percent": {"Nb 4d": 72, "Br 4p": 20, "Cl 3p": 4, "the rest": 4}}, "structure": {"cell": {"a": 6.915, "c": 6.214}, "sites": [["Nb", "3d", 0.1386, 0.8614, 0], ["S", "1a", 0, 0, 0.2768], ["Br", "3d", 0.8291, 0.1709, 0.7254], ["Cl", "1b", "1/3", "2/3", 0.7902], ["Cl", "3d", 0.4999, 0.5001, 0.2143]], "relaxed_in": "r²SCAN+rVV10", "starting_structure": "a calculated one, made by putting other elements into a structure from the Materials Project or the Crystallography Open Database and relaxing it with the learned potential PET-OMat"}, "ground_state": {"method": "r²SCAN+rVV10", "program": "our DFT code", "energy_above_hull_meV_per_atom": 19, "magnetic_order": "none"}, "notes_on_the_results": {"notes": ["Part of Nb 4d lies far down, among the s bands, which pull its lower mark down to −8.6 eV, and can pull its centre too, which comes out at −2.69 eV, so neither is given as a value.", "The remaining notes are on the crystal's structure and ground state.", "At its size, the gap in r²SCAN+rVV10 is typically 20 to 40% too narrow, by our tests, and can be under half the real one."]}, "run_times": {"this_property": ["Our DFT code, r²SCAN+rVV10 single point with density of states (11 atoms, 5×5×5 k-mesh, 900-point k-mesh for the density of states): 42 s on 16 vCPUs (Intel Xeon)."]}}